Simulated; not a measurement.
{"formula": "C10H12INO6S", "space_group": "P1", "property": "Bader charges", "method": {"name": "r²SCAN+rVV10, with Bader's analysis of the density", "program": "our DFT code", "known_error": "In our tests on over 100 crystals, our DFT code's and VASP's mean charges of an element differed by 0.01 e in the median, and by about 0.3 e at most, in perchlorates, where our DFT code's match a calculation with all the electrons."}, "notes": ["Sites are numbered by element in the order of the structure's list, and are given only where an element's atoms differ by 0.05 e or more.", "A Bader charge is not an oxidation state: in a salt it's usually smaller, and in an alloy it also counts how the atoms share the space.", "Our own script averages the atoms' charges, and gives any maximum of the density on a bond between two like atoms of a non-metal or metalloid to those atoms.", "The values leave out spin–orbit coupling.", "The remaining notes are on the crystal's structure and ground state.", "In a crystal of molecules, the gap in r²SCAN+rVV10 was typically 35 to 45% narrower than by G₀W₀ in our tests."], "structure": {"cell": {"a": 7.275, "b": 7.991, "c": 11.037, "alpha": 100.48, "beta": 96.08, "gamma": 99.83}, "sites": [["C", "1a", 0, 0, 0], ["C", "1a", 0.0068, 0.0357, 0.1287], ["C", "1a", 0.094, 0.5329, 0.6276], ["C", "1a", 0.1209, 0.6536, 0.5354], ["C", "1a", 0.2167, 0.9478, 0.5198], ["C", "1a", 0.273, 0.4627, 0.6528], ["C", "1a", 0.3766, 0.049, 0.8692], ["C", "1a", 0.4076, 0.9326, 0.9614], ["C", "1a", 0.4444, 0.6489, 0.9767], ["C", "1a", 0.567, 0.1197, 0.8334], ["C", "1a", 0.5901, 0.6799, 0.322], ["C", "1a", 0.6164, 0.5461, 0.382], ["C", "1a", 0.6313, 0.8503, 0.3888], ["C", "1a", 0.6794, 0.58, 0.5092], ["C", "1a", 0.6962, 0.886, 0.5155], ["C", "1a", 0.7181, 0.751, 0.5756], ["C", "1a", 0.9335, 0.6934, 1.0007], ["C", "1a", 0.9462, 0.731, 0.1297], ["C", "1a", 0.9611, 0.8275, 0.9364], ["C", "1a", 0.9806, 0.9025, 0.1938], ["H", "1a", 0.0649, 0.6069, 0.7144], ["H", "1a", 0.0842, 0.9924, 0.5048], ["H", "1a", 0.2545, 0.3811, 0.7216], ["H", "1a", 0.3008, 0.3852, 0.5672], ["H", "1a", 0.3251, 0.0531, 0.5741], ["H", "1a", 0.284, 0.9707, 0.7871], ["H", "1a", 0.2601, 0.8962, 0.4317], ["H", "1a", 0.3519, 0.2638, 1.0068], ["H", "1a", 0.3222, 0.6117, 0.0222], ["H", "1a", 0.3917, 0.5695, 0.6892], ["H", "1a", 0.4704, 0.538, 0.9126], ["H", "1a", 0.548, 0.1975, 0.7633], ["H", "1a", 0.5355, 0.6508, 0.2238], ["H", "1a", 0.5683, 0.7058, 0.0453], ["H", "1a", 0.6341, 0.0135, 0.7959], ["H", "1a", 0.6137, 0.9549, 0.3414], ["H", "1a", 0.659, 0.2018, 0.9147], ["H", "1a", 0.728, 0.0183, 0.5678], ["H", "1a", 0.7639, 0.7775, 0.6749], ["H", "1a", 0.9014, 0.5601, 0.9503], ["H", "1a", 0.9398, 0.3161, 0.4929], ["H", "1a", 0.923, 0.6267, 0.1801], ["H", "1a", 0.9529, 0.8004, 0.8361], ["H", "1a", 0.9845, 0.9325, 0.2939], ["O", "1a", 0.0221, 0.3209, 0.9798], ["O", "1a", 0.0856, 0.6072, 0.4228], ["O", "1a", 0.1911, 0.8158, 0.5942], ["O", "1a", 0.2338, 0.2446, 0.3618], ["O", "1a", 0.3546, 0.3596, 0.164], ["O", "1a", 0.4064, 0.7724, 0.9012], ["O", "1a", 0.4374, -0.021, 0.0742], ["O", "1a", 0.6009, 0.258, 0.5275], ["O", "1a", 0.7165, 0.4868, 0.7211], ["O", "1a", 0.714, 0.352, 0.1478], ["O", "1a", 0.8614, 0.2167, 0.3374], ["O", "1a", 0.9823, 0.0909, 0.7859], ["N", "1a", 0.2904, 0.1932, 0.9198], ["N", "1a", 0.9363, 0.3886, 0.5802], ["S", "1a", 0.0627, 0.1619, 0.9132], ["S", "1a", 0.7237, 0.4176, 0.5924], ["I", "1a", 0.0537, 0.2854, 0.2503], ["I", "1a", 0.5515, 0.2988, 0.2545]], "relaxed_in": "r²SCAN+rVV10", "starting_structure": "a measured one from the Crystallography Open Database"}, "values": {"mean_charges_e": {"C": 0.19, "H": 0.12, "O": -1.23, "N": -1.43, "S": 3.23, "I": 2.3}, "charges_of_unlike_sites_e": {"C1": -0.18, "C2": -0.3, "C3": 0.39, "C4": 1.64, "C5": 0.39, "C6": -0.03, "C7": 0.38, "C8": 1.64, "C9": 0.4, "C10": -0.03, "C11": 0.0, "C12": -0.29, "C13": -0.01, "C14": -0.18, "C15": -0.01, "C16": -0.02, "C17": -0.01, "C18": -0.02, "C19": -0.02, "C20": 0.0, "H1": 0.06, "H2": 0.07, "H3": 0.05, "H4": 0.08, "H5": 0.09, "H6": 0.1, "H7": 0.08, "H8": 0.51, "H9": 0.07, "H10": 0.05, "H11": 0.08, "H12": 0.05, "H13": 0.11, "H14": 0.06, "H15": 0.03, "H16": 0.09, "H17": 0.06, "H18": 0.12, "H19": 0.09, "H20": 0.13, "H21": 0.51, "H22": 0.11, "H23": 0.08, "H24": 0.1, "O1": -1.38, "O2": -1.24, "O3": -1.16, "O4": -1.08, "O5": -1.12, "O6": -1.15, "O7": -1.24, "O8": -1.38, "O9": -1.38, "O10": -1.08, "O11": -1.12, "O12": -1.38}, "mean_basin_volumes_Å3": {"C": 9.8, "H": 5.8, "O": 16.6, "N": 13.5, "S": 5.4, "I": 18.0}}, "ground_state": {"method": "r²SCAN+rVV10", "program": "our DFT code", "energy_above_hull_meV_per_atom": 380, "magnetic_order": "none"}, "notes_on_the_results": {"notes": ["The remaining notes are on the crystal's structure and ground state.", "Its volume ends 7% smaller than in the measured structure from which it began. The calculation leaves out thermal and zero-point expansion."]}, "run_times": {"this_property": ["Our DFT code, r²SCAN+rVV10 single point with Bader charges (62 atoms, 75 k-points): 64 s on 16 vCPUs (AMD EPYC)."]}}